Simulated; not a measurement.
{"formula": "Ru2Al3", "space_group": "I4/mmm", "property": "surface energy and work function", "of": {"face": "(1 0 1)", "termination": "Ru, with Al at 0.60 Å beneath it as cut"}, "method": {"name": "r²SCAN on a slab", "program": "dft", "known_error": "In our r²SCAN tests, work functions were 0.2 eV too low on average and up to 0.7 (37 faces of 16 crystals), and five elements' mean surface energies within 21% of measurement; compounds' are untested."}, "notes": ["The surface stress is rough: in our test on one face of a metal, it went from 0.8 to 1.9 N/m with the mesh and the thickness.", "The slab is bare and stoichiometric. A learned potential (PET-OMat) chose its cut and starting positions, from which r²SCAN relaxed it. A reconstruction may have been missed, and no other thickness was tried."], "values": {"surface_energy_J_per_m2": 2.71, "work_function_eV": 3.9, "tensile_surface_stress_averaged_over_directions_N_per_m": 1.9, "outer_atoms_move_out_from_slab_middle_A": {"Ru": -0.14}}, "structure": {"cell": {"a": 3.077, "c": 14.282}, "sites": [["Ru", "4e", 0, 0, 0.3942], ["Al", "2a", 0, 0, 0], ["Al", "4e", 0, 0, 0.1939]], "relaxed_in": "r²SCAN", "starting_structure": "a calculated one from the Materials Project", "slab": {"atoms": 25, "thickness_A": 15.0, "surface_cell": {"a": 3.08, "b": 7.46, "gamma": 101.9}}}, "ground_state": {"method": "r²SCAN", "program": "dft", "energy_above_hull_meV_per_atom": 0, "magnetic_order": "none"}, "notes_on_the_results": {"notes": ["The cut breaks 35.6 Ru–Al (2.51 to 2.65 Å), 13.3 Al–Al (2.70 to 3.08 Å) and 13.3 Ru–Ru (3.02 to 3.08 Å) bonds per nm², for the two new faces together.", "Another cut of this face gives 2.71 J/m²."]}, "run_times": {"this_property": ["The learned potential PET-OMat, first guess at the structure, which DFT may not use (5 atoms): 10 s on 4 vCPUs (AMD EPYC).", "The learned potential PET-OMat, screening and relaxations of candidate slabs, 3 runs (at most 112 atoms): from 30 s (1 face) to 80 s (14 faces) on 16 vCPUs (AMD EPYC), summing to 2.4 min.", "r²SCAN relaxation in a fixed cell, 4 runs (cell with vacuum, 4 steps): from 20 s (10 atoms, 144 k-points) to 4.4 min (50 atoms, 36 k-points) on 16 vCPUs, summing to 6.7 min.", "r²SCAN single point, 4 runs: from 18 s (10 atoms, 324 k-points, cell with vacuum) to 2.2 min (5 atoms, 3,168 k-points) on 4 vCPUs (Intel Xeon), summing to 4.2 min.", "r²SCAN single point, 4 runs: from 14 s (10 atoms, 1,584 k-points) to 1.7 min (50 atoms, 72 k-points, cell with vacuum) on 16 vCPUs (AMD EPYC), summing to 3.3 min.", "Together these used 3.6 vCPU-hours.", "These runs were for 4 cuts of its faces together."]}}